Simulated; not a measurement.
{"formula": "Cs2LiY(BH4)6", "space_group": "Fm-3", "property": "quasiparticle band gap", "method": {"name": "G₀W₀ from r²SCAN, without phonons or spin–orbit coupling, but for the values that name the coupling", "program": "dft", "known_error": "In our tests on 11 crystals to which it gave over 7 eV, G₀W₀ from r²SCAN missed the measured band gap by 0.45 eV on average and by up to 0.9, and was too wide in all five oxides and too narrow in three of four fluorides."}, "notes": ["For the gap with spin–orbit coupling, each band edge is moved as the coupling moves it in r²SCAN.", "Excitons absorb light below this gap: by some tens of meV in a covalent semiconductor, by up to several tenths of an eV in an oxide, and by 1 to 4 eV where molecular ions or separate groups, such as NO₂⁻ or VO₄³⁻, hold them.", "The DFT code gives the quasiparticle levels, and our own scripts extrapolate them in plane waves and k-points and interpolate them onto a denser mesh of k-points."], "caution": "Some of these results are doubtful; see the notes after them.", "values": {"band_gap_eV": 8.2, "gap_type": "direct", "valence_top_at": "Γ", "conduction_bottom_at": "Γ", "least_direct_gap_eV": 8.2, "numerical_error_eV": 0.06, "quasiparticle_weight_at_valence_top": 0.81, "quasiparticle_weight_at_conduction_bottom": 0.83, "gap_between_the_same_states_in_r²SCAN_eV": 5.44, "gap_between_the_same_states_with_bare_exchange_eV": 14.3, "band_gap_with_spin_orbit_eV": 8.18, "least_direct_gap_with_spin_orbit_eV": 8.18}, "structure": {"cell": {"a": 11.099}, "sites": [["Cs", "8c", 0.25, 0.25, 0.25], ["Li", "4a", 0, 0, 0], ["Y", "4b", 0.5, 0.5, 0.5], ["B", "24e", 0.2507, 0, 0], ["H", "48h", 0, 0.0911, 0.1909], ["H", "48h", 0, 0.1851, 0.4092]], "relaxed_in": "r²SCAN", "starting_structure": "a calculated one from the Materials Cloud three-dimensional crystals database, as copied in the data set Massive Atomic Diversity"}, "ground_state": {"method": "r²SCAN", "program": "dft", "energy_above_hull_meV_per_atom": 0, "band_gap_eV": 5.44, "magnetic_order": "none"}, "notes_on_the_results": {"notes": ["Those differ slightly, which adds to the error of any difference between the runs, and can by itself fail a check.", "On 16 k-points, with the screening and the empty bands cut off at 100 eV, G₀W₀'s gap is an unconverged 8.04 eV. Extrapolating the mesh, from 8 and 16 points, changes that by −0.01 eV. Extrapolating the basis, by runs with harder PAW files and cutoffs of up to 260 eV on a coarser mesh, and by a remainder that is fitted to higher cutoffs in small cells, changes it by +0.17 eV. The numerical error is about ±0.06 eV, mostly from the basis.", "Spin–orbit coupling changes r²SCAN's gap by under 0.02 eV."]}, "run_times": {"this_property": ["G₀W₀@r²SCAN quasiparticle energies with their ground state, 3 runs (34 atoms, 813 bands, 100 eV screening cutoff): from 8 s (1 k-point) to 19 s (16 k-points) on 4 vCPUs (AMD EPYC), summing to 42 s.", "G₀W₀@r²SCAN quasiparticle energies with their ground state, 2 runs (34 atoms, 1 k-point): 35 s (872 bands, 105 eV screening cutoff) and 2.2 min (1,682 bands, 165 eV screening cutoff) on 4 vCPUs (AMD EPYC).", "G₀W₀@r²SCAN quasiparticle energies with their ground state (34 atoms, 1 k-point, 3,291 bands, 260 eV screening cutoff): 3.1 min on 16 vCPUs (AMD EPYC).", "r²SCAN single point with band energies (34 atoms, 3×3×3 k-mesh, bands at 1 k-point): 5 s on 4 vCPUs (AMD EPYC).", "r²SCAN+SOC single point with band energies (34 atoms, 3×3×3 k-mesh, with a search for the band edges over many further k-points): 7 s on 16 vCPUs (AMD EPYC).", "Together these used 66 vCPU-minutes."]}}